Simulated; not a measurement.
{"formula": "RaBiBS4", "space_group": "C2/m", "property": "orbital make-up of the electronic states", "method": {"name": "r²SCAN+rVV10, with Löwdin's projections of the states", "program": "our DFT code", "known_error": "In our tests on 61 crystals, our DFT code and VASP agreed within 0.05 eV on a centre and 1 point on a share nine times in ten, but another choice of orbitals often changes a share by 10 to 60% of itself, and typically moves a centre by 0.1 eV, or by 0.3 for an early metal's d and 0.7 for a metal's p."}, "notes": ["Our DFT code projects the states on free atoms' orbitals, made orthogonal by Löwdin's method, and our own script averages over energy, so counts and shares are approximate.", "A shell's centre is the mean energy of the middle 80% of its filled states, over all its element's atoms, and its marks are the means around their 10% and 90% points. Its count includes its share of the bonds, so a formally empty shell has one too.", "Energies are from the valence-band top, and states are counted down to −17 eV. A shell may have gaps between its marks, so its centre is a mean and needn't be a level. Weight in a distant band can pull a mark far out, and the centre too.", "The shares of the highest filled and the lowest empty state are means over any states that are degenerate with them. Those within 0.3 eV can differ, since a flatter band nearby can outweigh that state.", "The rest of the states lies in shells that aren't named, such as most elements' outer s, or in no orbital, as between the atoms. Most metals' empty p shells aren't projected on, so their neighbours' counts and shares take in part of that weight.", "The empty d shell of Ra is projected on for the shares, and not for the counts.", "The d shell of Ra is wide enough to take in part of the neighbours' states, so its weight in the filled states can be too high.", "These states are calculated without spin–orbit coupling, which would split Bi 6p.", "The remaining notes are on the crystal's structure and ground state.", "Nearly all the compounds of Ra from which the hull is built are copies of like elements' compounds, so a missing competing phase is likelier than usual.", "Without spin–orbit coupling, the gap in r²SCAN+rVV10 of a compound of Pb, Bi or Po can be far wider than the real one, as it is in PbTe and Bi₂Te₃.", "With spin–orbit coupling a gap in r²SCAN+rVV10 is usually too narrow, so it needn't be nearer the real one than the gap without."], "values": {"filled_shells": {"Bi 6s": {"electrons_per_atom": 1.9, "centre_eV": -9.79, "lower_mark_eV": -13.3, "upper_mark_eV": -4.2}, "Bi 6p": {"electrons_per_atom": 2.2, "centre_eV": null, "lower_mark_eV": null, "upper_mark_eV": -1.4}, "B 2p": {"electrons_per_atom": 2.3, "centre_eV": null, "lower_mark_eV": null, "upper_mark_eV": -2.1}, "S 3p": {"electrons_per_atom": 4.7, "centre_eV": -1.93, "lower_mark_eV": -5.2, "upper_mark_eV": -0.5}}, "shares_within_0.3_eV_of_the_valence_band_top_percent": {"S 3p": 93, "Bi 6s": 2, "Bi 6p": 1, "Ra 6d": 1, "the rest": 2}, "shares_within_0.3_eV_of_the_conduction_band_bottom_percent": {"Bi 6p": 56, "S 3p": 22, "B 2p": 5, "Ra 6d": 5, "the rest": 11}, "shares_of_the_highest_filled_state_percent": {"S 3p": 98, "the rest": 1}, "shares_of_the_lowest_empty_state_percent": {"Bi 6p": 64, "S 3p": 22, "Ra 6d": 3, "the rest": 12}}, "structure": {"cell": {"a": 15.246, "b": 6.275, "c": 7.679, "beta": 101}, "sites": [["Ra", "4i", 0.1821, 0, 0.194], ["Bi", "4i", 0.4561, 0, 0.2431], ["B", "4i", 0.1016, 0, 0.6529], ["S", "4i", 0.0334, 0, 0.8185], ["S", "4i", 0.346, 0, 0.9548], ["S", "8j", 0.1362, 0.2489, 0.5685]], "relaxed_in": "r²SCAN+rVV10", "starting_structure": "a guess, made by putting other elements into another crystal's structure, with its cell estimated from like compounds, by learned potentials and a fit to DFT's volumes"}, "ground_state": {"method": "r²SCAN+rVV10", "program": "our DFT code", "energy_above_hull_meV_per_atom": 0, "magnetic_order": "none"}, "notes_on_the_results": {"notes": ["Part of Bi 6p lies far down, among the s bands, which pull its lower mark down to −10.6 eV, and can pull its centre too, which comes out at −3.32 eV, so neither is given as a value.", "Part of B 2p lies far down, among the s bands, which pull its lower mark down to −12.6 eV, and can pull its centre too, which comes out at −6.31 eV, so neither is given as a value."]}, "run_times": {"this_property": ["Our DFT code, r²SCAN+rVV10 single point with density of states, 2 runs (14 atoms, 100 k-points, 800-point k-mesh for the density of states): 61 to 66 s each on 16 vCPUs (Intel Xeon).", "Of these, the runs added for the analysis of the shells (methods run: r²SCAN+rVV10) used 18 vCPU-minutes.", "Of these, the runs added for the analysis of the band edges (methods run: r²SCAN+rVV10) used 16 vCPU-minutes.", "A calculation may also rest on runs that weren't added for it."]}}